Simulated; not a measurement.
{"formula": "Ag4Mn3O8", "space_group": "R32", "property": "refractive index and optical absorption", "method": {"name": "r²SCAN+U by independent particles, moved to HSE06's gap, without excitons, local fields, phonons or spin–orbit coupling", "program": "dft", "known_error": "We have no test on magnets, and in our tests on 54 other crystals with direct gaps over 1.2 eV, it missed the refractive index measured below the gap by 3% on average."}, "notes": ["In a magnet one shift for all transitions is crude, and those within an ion's own shell, which colour many such crystals, are missing.", "The onsets share the error of HSE06's gap. In our tests on 44 magnetic insulators of 3d metals, HSE06 missed the measured gap, mostly an edge of absorption, by 0.7 eV on average, and was usually too wide.", "Coordinates of k are in the reciprocal axes of the conventional cell.", "The remaining notes are on the crystal's structure and ground state.", "In our tests on oxides, the gap in r²SCAN with a U missed measured ones by 0.5 eV on average, and was about as often too wide as too narrow.", "r²SCAN+U can choose the wrong magnetic order, or give one to a crystal that really has none."], "caution": "Some of these results are doubtful; see the notes after them.", "structure": {"cell": {"a": 12.653, "c": 15.279}, "sites": [["Ag", "3a", 0, 0, 0], ["Ag", "9e", 0.337, 0, 0.5], ["Ag", "18f", 0.0377, 0.1549, 0.5964], ["Ag", "18f", 0.0661, 0.5253, 0.6439], ["Mn", "9d", 0.5402, 0, 0], ["Mn", "9e", 0.7054, 0, 0.5], ["Mn", "18f", 0.0548, 0.9027, 0.1946], ["O", "6c", 0, 0, 0.2623], ["O", "18f", 0.0143, 0.7574, 0.7456], ["O", "18f", 0.0506, 0.5607, 0.7823], ["O", "18f", 0.0507, 0.8359, 0.4209], ["O", "18f", 0.0507, 0.1428, 0.8654], ["O", "18f", 0.0589, 0.2455, 0.272]], "relaxed_in": "r²SCAN+U (U = 1.7 eV on Mn)", "starting_structure": "a calculated one from the Materials Project"}, "values": {"refractive_index_at_long_wavelengths": 2.65, "electronic_permittivity": 7.01, "refractive_index_at_589_nm": 2.95, "refractive_index_at_589_nm_by_polarisation": {"across c": 2.96, "along c": 2.95}, "birefringence_at_long_wavelengths": 0.003, "birefringence_at_589_nm": 0.007, "abbe_number": null, "onset_of_direct_absorption_at_1_per_μm_eV": 2.34, "onset_above_band_gap_eV": 0.32, "onset_of_direct_absorption_at_10_per_μm_eV": 2.84, "direct_absorption_at_589_nm_per_μm": 0.38, "efficiency_of_an_ideal_solar_cell_0.5_μm_thick_by_direct_absorption_percent": 15.3}, "ground_state": {"method": "r²SCAN+U", "program": "dft", "energy_above_hull_meV_per_atom": 0, "magnetic_order": "ferromagnetic"}, "notes_on_the_results": {"notes": ["Every transition is moved up by 0.99 eV, which makes the least direct gap 2.03 eV, as in HSE06. That is also its band gap.", "The transition across r²SCAN+U's least direct gap, at a point near k = (0.01, 0.01, 0.22), is weak: its Kane energy 2|p|²/m is 0.07 eV, as a mean over polarisations (0.11 across c and 0.00 along c). The first transition at that point whose mean Kane energy is 1 eV or more lies 1.33 eV higher.", "Direct absorption that is under 1 per μm, but can still matter in a thick piece, begins at the least direct gap of 2.03 eV.", "Some polarisation reaches 1 per μm at 2.33 eV, and at 2.43 eV all of them do, a spread of 0.10 eV. By axis, it is first reached at 2.33 eV across c and 2.43 eV along c.", "Up to 9 eV, the mean ε₂, smoothed by 0.1 eV, has a peak of 8.5 at 4.4 eV.", "Light of 589 nm lies above the direct gap, so the index there is the real part of a complex one, which we haven't tested and which can change fast with the wavelength. The mean index rises by 0.3863 from 656 to 486 nm, for an Abbe number of 5.1, which doesn't count, since the crystal absorbs at or near those wavelengths.", "Sunlight (AM1.5G) offers 14.0 mA/cm² above the band gap of 2.03 eV, of which a film 500 nm thick on a mirror, with no reflection at its front, absorbs 9.7. With only the radiative loss of a perfect absorber with that gap, a film's efficiency would be 15.3%."]}, "run_times": {"this_property": ["HSE06 single point with band energies (60 atoms, 2×2×2 k-mesh, bands at 3 k-points, spin-polarised): 2.7 min on 32 vCPUs (AMD EPYC).", "r²SCAN+U single point with independent-particle optics (60 atoms, 80 k-points, 576 bands, k·p interpolation between the k-points, spin-polarised): 7.7 min on 16 vCPUs (AMD EPYC).", "r²SCAN+U single point with independent-particle optics (60 atoms, 80 k-points, 1 k-point for the optics, 134 empty bands, spin-polarised): 7.8 min on 16 vCPUs (AMD EPYC).", "Together these used 5.6 vCPU-hours."]}}